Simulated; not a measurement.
{"formula": "SrGaOsO6", "space_group": "P312", "property": "orbital make-up of the electronic states", "method": {"name": "r²SCAN, with Löwdin's projections of the states", "program": "our DFT code", "known_error": "In our tests on 61 crystals, our DFT code and VASP agreed within 0.05 eV on a centre and 1 point on a share nine times in ten, but another choice of orbitals often changes a share by 10 to 60% of itself, and typically moves a centre by 0.1 eV, or by 0.3 for an early metal's d and 0.7 for a metal's p."}, "notes": ["Our DFT code projects the states on free atoms' orbitals, made orthogonal by Löwdin's method, and our own script averages over energy, so counts and shares are approximate.", "A shell's centre is the mean energy of the middle 80% of its filled states, over all its element's atoms, and its marks are the means around their 10% and 90% points. Its count includes its share of the bonds, so a formally empty shell has one too.", "What a shell has below the lowest energy that is counted, as in the 2s bands of N, O and F, is left out, so its count can be short.", "Energies are from the valence-band top, and states are counted down to −12 eV, or −17 for Ga 4s. A shell may have gaps between its marks, so its centre is a mean and needn't be a level. Weight in a distant band can pull a mark far out, and the centre too.", "The shares of the highest filled and the lowest empty state are means over any states that are degenerate with them. Those within 0.3 eV can differ, since a flatter band nearby can outweigh that state.", "The rest of the states lies in shells that aren't named, such as most elements' outer s, or in no orbital, as between the atoms. Most metals' empty p shells aren't projected on, so their neighbours' counts and shares take in part of that weight.", "The empty d shell of Sr is projected on for the shares, and not for the counts.", "The d shell of Sr is wide enough to take in part of the neighbours' states, so its weight in the filled states can be too high.", "These states are calculated without spin–orbit coupling, which would split Os 5d, and could mix or swap the make-up of the band edges.", "The remaining notes are on the crystal's structure and ground state.", "The ground state's two gaps alone don't show whether spin–orbit coupling has inverted the bands.", "The magnetic orders were compared without spin–orbit coupling, which is strong on Os, and can change which is lowest.", "r²SCAN can choose the wrong magnetic order, or give one to a crystal that really has none."], "caution": "The crystal's structure or ground state is in some doubt; see the notes after the results.", "structure": {"cell": {"a": 5.162, "c": 5.289}, "sites": [["Sr", "1a", 0, 0, 0], ["Ga", "1d", "1/3", "2/3", 0.5], ["Os", "1f", "2/3", "1/3", 0.5], ["O", "6l", 0.3956, 0.0123, 0.7029]], "relaxed_in": "r²SCAN", "starting_structure": "a calculated one from the Alexandria database"}, "values": {"filled_shells": {"Ga 4s": {"electrons_per_atom": 0.5, "centre_eV": -6.5, "lower_mark_eV": -7.9, "upper_mark_eV": -3.4}, "Ga 4p": {"electrons_per_atom": 0.6, "centre_eV": -5.15, "lower_mark_eV": -7.3, "upper_mark_eV": -2.7}, "Os 5d": {"electrons_per_atom": 4.8, "centre_eV": -6.24, "lower_mark_eV": -7.5, "upper_mark_eV": -2.0}, "O 2p": {"electrons_per_atom": 4.9, "centre_eV": -3.68, "lower_mark_eV": -6.9, "upper_mark_eV": -1.9}}, "shares_within_0.3_eV_of_the_valence_band_top_percent": {"O 2p": 49, "Os 5d": 44, "Sr 4d": 2, "Ga 4s": 2, "Ga 4p": 1, "the rest": 2}, "shares_within_0.3_eV_of_the_conduction_band_bottom_percent": {"Os 5d": 48, "O 2p": 44, "Sr 4d": 2, "Ga 4p": 1, "Ga 4s": 1, "the rest": 3}, "shares_of_the_highest_filled_state_percent": {"O 2p": 53, "Os 5d": 42, "Sr 4d": 1, "Ga 4p": 1, "Ga 4s": 1, "the rest": 2}, "shares_of_the_lowest_empty_state_percent": {"Os 5d": 50, "O 2p": 38, "Sr 4d": 3, "Ga 4s": 3, "Ga 4p": 1, "the rest": 4}}, "ground_state": {"method": "r²SCAN", "program": "our DFT code", "energy_above_hull_meV_per_atom": 36, "magnetic_order": "antiferromagnetic"}, "notes_on_the_results": {"notes": ["The remaining notes are on the crystal's structure and ground state.", "Without a U, the gap in r²SCAN of a compound with moments on an open d shell can be several times too narrow."]}, "run_times": {"this_property": ["Our DFT code, r²SCAN single point with density of states, 2 runs (18 atoms, 175 k-points, 768-point k-mesh for the density of states, spin-polarised): 87 s to 2.5 min each on 16 vCPUs (Intel Xeon).", "Of these, the runs added for the analysis of the shells (methods run: r²SCAN) used 23 vCPU-minutes.", "Of these, the runs added for the analysis of the band edges (methods run: r²SCAN) used 40 vCPU-minutes.", "A calculation may also rest on runs that weren't added for it."]}}